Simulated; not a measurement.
{"formula": "Ba3Sr3Sb2N2", "space_group": "P6_3/mmc", "property": "point defect", "of": {"defect": "N vacancy"}, "method": {"name": "HSE06 supercell at one k-point, with the atoms held where r²SCAN+rVV10 left them after a search in PBEsol, and corrected for its size", "program": "VASP 6.6.1, with our DFT code for the band gap and the permittivities, and pydefect 0.10.1 for the correction", "known_error": "Seven anion vacancies' levels were 0.5 eV from measured ones on average."}, "notes": ["Charges from +3 to +1 were calculated, in a supercell of 60 atoms whose images lie 12.6 Å apart. There, at one mean-value k-point, away from Γ, VASP relaxed five defect structures with PBEsol, and then, with r²SCAN+rVV10, the best at each charge that the defect held. A relaxation stops, often at its first step in the second functional, once it is predicted to gain under 4 meV more in the first or 8 meV in the second, and that gain is counted. One that runs out of steps may have up to 50 meV left. The size correction (after Kumagai and Oba) uses a static permittivity of 28 to 36 by axis.", "The remaining notes are on the crystal's structure and ground state.", "Without spin–orbit coupling, a narrow gap in r²SCAN+rVV10 of a compound of Sb, Te, Hg or Tl can be too wide as well as too narrow."], "caution": "Some of these results are doubtful; see the notes after them.", "structure": {"cell": {"a": 7.428, "c": 12.553}, "sites": [["Ba", "6h", 0.8277, 0.6554, 0.25], ["Sr", "6g", 0.5, 0, 0], ["Sb", "2a", 0, 0, 0], ["Sb", "2c", "1/3", "2/3", 0.25], ["N", "4f", "1/3", "2/3", 0.6147]], "relaxed_in": "r²SCAN+rVV10", "starting_structure": "a calculated one from the Materials Project"}, "values": {"host_band_gap_eV": 1.34, "stable_charges": [3, 2, 1, 0], "further_charges_may_be_stable": true, "transition_levels": [{"charges": "+3/+2", "above_valence_band_eV": 0.01, "below_conduction_band_eV": 1.34}, {"charges": "+2/+1", "above_valence_band_eV": 1.0, "below_conduction_band_eV": 0.34}, {"charges": "+1/0", "above_valence_band_eV": null, "below_conduction_band_eV": null}]}, "ground_state": {"method": "r²SCAN+rVV10", "program": "our DFT code", "energy_above_hull_meV_per_atom": 12, "magnetic_order": "none"}, "notes_on_the_results": {"notes": ["VASP then ran HSE06 on three of the defect's structures and on the perfect cell, with the atoms held. Those are the states that were stable in r²SCAN or might become so, and the hybrid hasn't tested any other charge. The valence-band top is the perfect cell's highest level, moved by r²SCAN's step from its k-point to the true top, and the gap of 1.3 eV is HSE06's by our DFT code. These values leave out spin–orbit coupling, which narrows the ground state's gap by 0.06 eV.", "As the Fermi level rises through the gap, the defect's charge goes from +3 to +2, then +1, then 0. (+3/+2) lies 0.01 eV above the valence-band top and 1.34 eV below the conduction-band bottom. (+2/+1) lies 1.00 eV above the valence-band top and 0.34 eV below the conduction-band bottom. (+1/0) isn't settled: at a charge of 0, its electron might trap itself in so polar a crystal, and no distortion that would trap it was calculated. It isn't known whether the defect can turn negative.", "Counting from the valence-band top, the study from r²SCAN+rVV10's energies, in the same gap, has (+3/+2) at 0.04 eV; (+2/+1) at 1.08 eV; (+1/0) not settled.", "At a charge of +3, its 3 nearest Sr (at first 2.58 Å away) move about 0.2 Å outwards, and its 3 nearest Ba (at first 2.68 Å away) move about 0.3 Å outwards. At a charge of +2, with one unpaired electron and 71% of the atoms' spin on three Ba and three Sr, its 3 nearest Sr (at first 2.58 Å away) move about 0.15 Å outwards, and its 3 nearest Ba (at first 2.68 Å away) move about 0.25 Å outwards. At a charge of +1, its 3 nearest Sr (at first 2.58 Å away) move about 0.1 Å outwards, and its 3 nearest Ba (at first 2.68 Å away) move about 0.2 Å outwards.", "That near the valence-band top, and at so high a charge, (+3/+2) may not lie in the gap at all, given the error of the correction for the cell's size."]}, "run_times": {"this_property": ["Our DFT code, r²SCAN single point, 2 runs (20 atoms): 14 s (18 k-points) and 14 s (75 k-points) on 4 vCPUs (Intel Xeon 6975P-C).", "Our DFT code, r²SCAN single point with band energies, 2 runs (20 atoms, 75 k-points): 14 s (bands at 3 k-points) and 87 s (bands at 48 k-points) on 4 vCPUs (Intel Xeon).", "Our DFT code, HSE06 single point with band energies (20 atoms, 48 k-points, bands at 2 k-points): 4.2 min on 32 vCPUs (Intel Xeon).", "Our DFT code, r²SCAN single point with band energies (20 atoms, 48 k-points, bands at 4 k-points): 29 s on 4 vCPUs (Intel Xeon).", "Our DFT code, r²SCAN DFPT Γ-point phonons, permittivity and Born charges with their ground state (20 atoms, 75 k-points, further k-points of its own for the field's response): 6.2 min on 16 vCPUs (Intel Xeon).", "pydefect, finite-size charge corrections, 11 runs: 2 to 3 s each on 4 vCPUs (AMD EPYC), summing to 24 s.", "Its runs, timed or not, include those on the perfect crystal, and the semilocal search for the defect's structures."]}}